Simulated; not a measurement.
{"formula": "BaSr2O", "space_group": "Fd-3m", "property": "band gap", "method": {"name": "HSE06, without phonons or spin–orbit coupling", "program": "dft", "known_error": "In our tests HSE06 left no gap in two magnets that are measured to have one of about 1 eV or more."}, "notes": ["The calculation keeps the crystal's symmetry, so it could miss a gap that needs orbitals or charges to order, or atoms to pair.", "The remaining notes are on the crystal's structure and ground state.", "r²SCAN+rVV10 can give a metal moments that are too large, or that the real one lacks, and can choose the wrong order."], "caution": "The crystal's structure or ground state is in some doubt; see the notes after the results.", "structure": {"origin_choice": 2, "cell": {"a": 11.108}, "sites": [["Ba", "8a", 0.125, 0.125, 0.125], ["Sr", "16d", 0.5, 0.5, 0.5], ["O", "8b", 0.375, 0.375, 0.375]], "relaxed_in": "r²SCAN+rVV10", "starting_structure": "a calculated one from the Alexandria database"}, "values": {"band_gap_eV": 0.0, "sizes_of_the_largest_moments_within_atomic_spheres_μB": {"Ba": 0.23}}, "ground_state": {"method": "r²SCAN+rVV10", "program": "dft", "energy_above_hull_meV_per_atom": 159, "band_gap_eV": 0.0, "magnetic_order": "antiferromagnetic"}, "notes_on_the_results": {"notes": ["The remaining notes are on the crystal's structure and ground state.", "In its magnetic order, a distortion strains the crystal by up to 1.6% and shifts atoms by up to 0.06 Å, which is averaged out in the structure that is given."]}, "run_times": {"this_property": ["HSE06 single point with band energies (16 atoms, 24 k-points, bands at 12 k-points, spin-polarised): 13 min on 32 vCPUs (AMD EPYC)."]}}